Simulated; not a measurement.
{"formula": "K2HfSeS2", "space_group": "Cmcm", "property": "orbital make-up of the electronic states", "method": {"name": "r²SCAN+rVV10, with Löwdin's projections of the states", "program": "our DFT code", "known_error": "In our tests on 61 crystals, our DFT code and VASP agreed within 0.05 eV on a centre and 1 point on a share nine times in ten, but another choice of orbitals often changes a share by 10 to 60% of itself, and typically moves a centre by 0.1 eV, or by 0.3 for an early metal's d and 0.7 for a metal's p."}, "notes": ["Our DFT code projects the states on free atoms' orbitals, made orthogonal by Löwdin's method, and our own script averages over energy, so counts and shares are approximate.", "A shell's centre is the mean energy of the middle 80% of its filled states, over all its element's atoms, and its marks are the means around their 10% and 90% points. Its count includes its share of the bonds, so a formally empty shell has one too.", "Energies are from the valence-band top, and states are counted down to −17 eV. A shell may have gaps between its marks, so its centre is a mean and needn't be a level. Weight in a distant band can pull a mark far out, and the centre too.", "The shares of the highest filled and the lowest empty state are means over any states that are degenerate with them. Those within 0.3 eV can differ, since a flatter band nearby can outweigh that state.", "The rest of the states lies in shells that aren't named, such as most elements' outer s, or in no orbital, as between the atoms. Most metals' empty p shells aren't projected on, so their neighbours' counts and shares take in part of that weight.", "These states are calculated without spin–orbit coupling, which would split Hf 5d and Se 4p.", "The remaining notes are on the crystal's structure and ground state.", "The gap in r²SCAN+rVV10 is typically 20 to 30% too narrow, by our tests."], "values": {"filled_shells": {"K 3p": {"electrons_per_atom": 6.0, "centre_eV": -13.49, "lower_mark_eV": -13.6, "upper_mark_eV": -13.3}, "Hf 5d": {"electrons_per_atom": 2.7, "centre_eV": null, "lower_mark_eV": null, "upper_mark_eV": -1.2}, "Se 4p": {"electrons_per_atom": 4.9, "centre_eV": -1.28, "lower_mark_eV": -2.3, "upper_mark_eV": -0.5}, "S 3p": {"electrons_per_atom": 4.9, "centre_eV": -2.3, "lower_mark_eV": -3.7, "upper_mark_eV": -0.8}}, "shares_within_0.3_eV_of_the_valence_band_top_percent": {"Se 4p": 65, "S 3p": 30, "Hf 5d": 2, "the rest": 2}, "shares_within_0.3_eV_of_the_conduction_band_bottom_percent": {"Hf 5d": 74, "S 3p": 10, "Se 4p": 1, "the rest": 15}, "shares_of_the_highest_filled_state_percent": {"Se 4p": 64, "S 3p": 34, "the rest": 2}, "shares_of_the_lowest_empty_state_percent": {"Hf 5d": 75, "S 3p": 8, "Se 4p": 1, "the rest": 16}}, "structure": {"cell": {"a": 11.757, "b": 8.693, "c": 6.75}, "sites": [["K", "8g", 0.1633, 0.1729, 0.25], ["Hf", "4c", 0, 0.5825, 0.25], ["Se", "4c", 0, 0.8645, 0.25], ["S", "8e", 0.3552, 0, 0]], "relaxed_in": "r²SCAN+rVV10", "starting_structure": "a calculated one from the Open Quantum Materials Database"}, "ground_state": {"method": "r²SCAN+rVV10", "program": "our DFT code", "energy_above_hull_meV_per_atom": 1, "magnetic_order": "none"}, "notes_on_the_results": {"notes": ["Part of Hf 5d lies far down, among the s bands, which pull its lower mark down to −10.4 eV, and can pull its centre too, which comes out at −3.13 eV, so neither is given as a value.", "The highest energy at which K 3p holds most of the states is −13.35 eV, and the next band begins 0.50 eV above that.", "The remaining notes are on the crystal's structure and ground state.", "The crystal's relaxation began in space group C2/c with 12 atoms in the primitive cell, and ended within 0.03 Å of the higher symmetry of space group Cmcm."]}, "run_times": {"this_property": ["Our DFT code, r²SCAN+rVV10 single point with density of states (12 atoms, 4×4×4 k-mesh, 8×8×8 k-mesh for the density of states): 73 s on 16 vCPUs (Intel Xeon)."]}}